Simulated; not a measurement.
{"formula": "TiS3", "space_group": "P2_1/m", "property": "the electronic and static permittivities, Born charges and optical vibrations at Γ", "method": {"name": "the dielectric response, starting from the crystal as relaxed in PBEsol", "program": "our DFT code", "as_run": ["Our DFT code calculated the response to a field and the vibrations at Γ by perturbation theory in PBEsol, for the relaxed crystal. The k-mesh may be coarse for the vibrations. It wasn't refined further, since a small error in their forces would change the static permittivity by under 4%."], "in_general": "Perturbation theory gives the electronic permittivity and, except in most magnets, the Born charges. Where it can't take the ground state's functional, another stands in. Harmonic vibrations give the ions' part. Against measurements, r²SCAN's electronic permittivity was typically 5% off (HSE06's 2%), at worst 31% high or 66% low, and the top frequency 3%. Across 120 crystals, r²SCAN's static permittivity was typically 4% off below 20, and 21% above. Our DFT code gives the electrons' response and force constants. A repeat uses VASP. Our own scripts take slopes where runs give only forces or Berry phases, impose symmetry and sum rules, find the modes, and apply Gonze and Lee's formulas.", "caveats": ["In our tests r²SCAN's ε∞ was 7% above measurement in GaAs, but 29% in Cu₂O, whose band edge has d states."]}, "caution": "Some of these results are doubtful; see the notes after them.", "structure": {"cell": {"a": 4.902, "b": 3.365, "c": 8.86, "beta": 97.15}, "sites": [["Ti", "2e", 0.2159, 0.25, 0.3483], ["S", "2e", 0.0317, 0.25, 0.8197], ["S", "2e", 0.6137, 0.25, 0.8206], ["S", "2e", 0.7385, 0.25, 0.4495]], "relaxed_in": "PBEsol", "starting_structure": "a measured one from the Crystallography Open Database"}, "values": {"electronic_permittivity": null, "static_permittivity": null, "refractive_index": null, "birefringence": null, "lowest_optical_vibration_at_Γ_in_cm⁻¹": null, "highest_vibration_at_Γ_without_the_longitudinal_shift_in_cm⁻¹": null, "highest_vibration_at_Γ_with_the_longitudinal_shift_in_cm⁻¹": null}, "notes_on_the_results": {"notes": ["Our DFT code calculated the response to a field and the vibrations at Γ by perturbation theory in PBEsol, for the relaxed crystal. The k-mesh may be coarse for the vibrations. It wasn't refined further, since a small error in their forces would change the static permittivity by under 4%.", "This tool's values are printed only as calculated, and are too unsure to count as results. In PBEsol the least direct gap is only 0.19 eV, which is under the limit that we set for relying on the response to a field.", "Electronic permittivity ε∞, with the ions held: 18.08 along b, and from 7.24 to 12.24 in the plane of a and c, with a mean of 12.52. Well below the gap and above the vibrations, the mean gives a refractive index of 3.539, and the birefringence is 1.561. Light that passes straight through the layers has indices of 3.499 and 4.252, which differ by 0.753. In PBEsol, whose gaps are usually too narrow, the least direct gap is only 0.19 eV, so the index and the figures that follow from it may be too large. In our tests r²SCAN's ε∞ was 7% above measurement in GaAs, but 29% in Cu₂O, whose band edge has d states.", "Born charges in e, as means over directions: Ti +3.06 (principal values +1.25, +1.75 and +6.20), S1 −0.71 (principal values −1.53, −0.69 and +0.09), S2 −0.66 (principal values −1.58, −0.59 and +0.20), S3 −1.70 (principal values −3.09, −1.33 and −0.67).", "Static permittivity, with the ions free and the cell held: 30.3 along b, and from 7.51 to 13.1 in the plane of a and c, with a mean of 17.0. For a field straight across the layers it is 7.51. Of the 4.46 that the ions add to the mean, 3.56 comes from the vibration at 271 cm⁻¹ (kinetic energy 66% Ti and 34% S) and 0.51 from that at 207 cm⁻¹ (100% S). The polar vibrations' mean frequency, weighted by what each adds and taken over inverse squares, is 263 cm⁻¹.", "Optical vibrations at Γ, without the longitudinal shift, run from 73 to 537 cm⁻¹, and number 21. The lowest one's kinetic energy is 97% S, and the highest one's 96% S. With the field that a long polar wave brings, the highest frequency in any direction is 538 cm⁻¹."], "on_the_method": {"caveats": ["This tool's values are printed only as calculated, and are too unsure to count as results.", "In PBEsol, whose gaps are usually too narrow, the least direct gap is only 0.19 eV, so the index and the figures that follow from it may be too large."]}}, "run_times": {"this_calculation": ["Our DFT code, PBEsol DFPT Γ-point phonons, permittivity and Born charges with their ground state (8 atoms, 288 k-points, further k-points of its own for the field's response): 51 s on 16 vCPUs (AMD EPYC)."]}}